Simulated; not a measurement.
{"formula": "Sr2YGaCr2O7", "space_group": "Ima2", "property": "altermagnetism and spin splitting", "method": {"name": "r²SCAN+U (U = 1 eV on Cr)", "program": "dft", "known_error": "Its classing of a given order agreed with a second analysis for all 137 antiferromagnets in our tests, and r²SCAN overstated the largest splitting by 40% in the one metal that we set against photoemission (Yang et al., arXiv:2405.12575)."}, "notes": ["The remaining notes are on the crystal's structure and ground state.", "In our tests on oxides, the gap in r²SCAN with a U missed measured ones by 0.5 eV on average, and was about as often too wide as too narrow.", "r²SCAN+U can choose the wrong magnetic order, or give one to a crystal that really has none."], "caution": "Some of these results are doubtful; see the notes after them.", "values": {"is_altermagnet": true, "largest_spin_moment_within_a_sphere_μB": 2.75, "wave_type": "d", "mean_splitting_in_the_top_1_eV_of_filled_states_eV": 0.009, "mean_splitting_in_the_bottom_1_eV_of_empty_states_eV": 0.004, "largest_splitting_in_those_filled_states_eV": 0.068, "is_clearly_below_other_sorts_of_order": false, "best_other_order_less_best_altermagnet_meV_per_magnetic_atom": -0.7}, "structure": {"cell": {"a": 22.565, "b": 5.592, "c": 5.477}, "sites": [["Sr", "8c", 0.1524, 0.0198, 0], ["Y", "4a", 0, 0, 0.0059], ["Ga", "4b", 0.25, 0.5703, 0.9692], ["Cr", "8c", 0.0686, 0.5009, 0.0086], ["O", "4b", 0.25, 0.6297, 0.6281], ["O", "8c", 0.0646, 0.2265, 0.2348], ["O", "8c", 0.0675, 0.7252, 0.2843], ["O", "8c", 0.1757, 0.0473, 0.5298]], "relaxed_in": "r²SCAN+U (U = 1 eV on Cr)", "starting_structure": "a calculated one from the Materials Project"}, "ground_state": {"method": "r²SCAN+U", "program": "dft", "energy_above_hull_meV_per_atom": 58, "magnetic_order": "antiferromagnetic"}, "notes_on_the_results": {"notes": ["These values belong to the calculated collinear order, which may well not be the real one, and another order would have others. With no atom moved, an order that alternates from cell to cell lies 0.7 meV per Cr lower than the order that the search found.", "In the calculated order, spins are opposed in all of the Cr–Cr pairs at 3.10 Å and in all at 3.91 Å. The real crystal's pattern can be another.", "It is an altermagnet, of d-wave type. No translation or inversion takes one spin's atoms to the other's, but a twofold rotation does. So the two spins' bands are split, with a sign that changes across two surfaces through Γ. Of the orders that were searched, the best that isn't an altermagnet lies within 0.5 meV per Cr of it, which is too close to rank. The two oppose about the same shares of the near pairs of spins, so a list of orders by those shares may show them as one. An order that alternates from cell to cell is no altermagnet. For each of the 4 distinct ways to double the cell, the one that is most like this order was also run, with no atom moved from this order's own relaxed structure. The lowest of those, which alternates across the (100) planes, lies 0.7 meV per Cr lower. The energy that is given for the best other order counts the lowest of the doubled cells too.", "The splittings leave out spin–orbit coupling, and are between each band and the same band of the other spin at its k-point. A mean splitting is over a mesh of 251 k-points that is skewed to keep off the planes where symmetry allows no splitting. The largest splitting found in the top 1 eV of the filled states is 0.068 eV, between −0.44 and −0.37 eV from the valence top, at a point near k = (0.01, 0.31, 0.51). Bands are paired in order of energy, which understates a splitting where they cross. Here k is in the reciprocal axes of the conventional cell."]}, "run_times": {"this_property": ["r²SCAN+U single point with band energies (26 atoms, 128 k-points, bands at 125 k-points, spin-polarised): 1.8 min on 16 vCPUs (AMD EPYC).", "r²SCAN+U single point, 5 runs (spin-polarised): from 29 s (26 atoms, 72 k-points) to 85 s (52 atoms, 36 k-points) on 16 vCPUs (AMD EPYC), summing to 5.2 min.", "Together these used 1.8 vCPU-hours."]}}